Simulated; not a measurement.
{"formula": "Ta3W4", "space_group": "I4/mmm", "property": "orbital make-up of the electronic states", "method": {"name": "r²SCAN, with Löwdin's projections of the states", "program": "our DFT code", "known_error": "In our tests on 61 crystals, our DFT code and VASP agreed within 0.05 eV on a centre and 1 point on a share nine times in ten, but another choice of orbitals often changes a share by 10 to 60% of itself, and typically moves a centre by 0.1 eV, or by 0.3 for an early metal's d and 0.7 for a metal's p."}, "notes": ["Our DFT code projects the states on free atoms' orbitals, made orthogonal by Löwdin's method, and our own script averages over energy, so counts and shares are approximate.", "A shell's centre is the mean energy of the middle 80% of its filled states, over all its element's atoms, and its marks are the means around their 10% and 90% points. Its count includes its share of the bonds, so a formally empty shell has one too.", "Energies are from the Fermi level, and states are counted down to −17 eV. A shell may have gaps between its marks, so its centre is a mean and needn't be a level. Weight in a distant band can pull a mark far out, and the centre too.", "Densities of states are of both spins, and are converged to about 5%, except beside narrow peaks and in dips. Those at the Fermi level are averaged over about 0.1 eV, so beside a steep edge they take in its tail.", "The rest of the states lies in shells that aren't named, such as most elements' outer s, or in no orbital, as between the atoms. Most metals' empty p shells aren't projected on, so their neighbours' counts and shares take in part of that weight.", "These states are calculated without spin–orbit coupling, which would split Ta 5d and W 5d."], "values": {"filled_shells": {"Ta 5d": {"electrons_per_atom": 4.0, "centre_eV": -2.1, "lower_mark_eV": -4.4, "upper_mark_eV": -0.5}, "W 5d": {"electrons_per_atom": 5.0, "centre_eV": -2.37, "lower_mark_eV": -4.5, "upper_mark_eV": -0.7}}, "states_at_the_fermi_level_per_eV_per_atom": 0.51, "mean_states_per_eV_per_atom_in_ranges_from_the_fermi_level": {"−1.5 to 0 eV": 1.15, "−0.3 to 0 eV": 0.7, "0 to 0.3 eV": 0.42, "0 to 1.5 eV": 0.38}, "shares_at_the_fermi_level_percent": {"Ta 5d": 42, "W 5d": 37, "the rest": 21}, "states_at_the_fermi_level_per_eV_per_atom_of_its_element": {"Ta 5d": 0.5, "W 5d": 0.33}}, "structure": {"cell": {"a": 3.203, "c": 22.752}, "sites": [["Ta", "2a", 0, 0, 0], ["Ta", "4e", 0, 0, 0.2879], ["W", "4e", 0, 0, 0.1399], ["W", "4e", 0, 0, 0.4277]], "relaxed_in": "r²SCAN", "starting_structure": "a calculated one from the Alexandria database"}, "ground_state": {"method": "r²SCAN", "program": "our DFT code", "energy_above_hull_meV_per_atom": 17, "magnetic_order": "none"}, "notes_on_the_results": {"notes": ["Within 1.5 eV of the Fermi level the density of states, per eV and atom and averaged over about 0.1 eV, is highest (1.50) at −0.95 eV. It stays above half of that from −2.68 to −0.18 eV, which reaches beyond those 1.5 eV. Within 1.5 eV of the Fermi level it is lowest (0.29) at +1.05 eV."]}, "run_times": {"this_property": ["Our DFT code, r²SCAN single point with density of states (7 atoms, 11×11×11 k-mesh, 21×21×21 k-mesh for the density of states): 27 s on 16 vCPUs (AMD EPYC)."]}}